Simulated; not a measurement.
{"formula": "KLaFe(CN)6", "space_group": "P-31c", "property": "band gap", "method": {"name": "HSE06, without phonons or spin–orbit coupling, but for the values that name the coupling", "program": "dft", "known_error": "In our tests on eight compounds of Cr, Fe, Co or Ni without moments, HSE06's gap was always wider than the measured one, by 0.5 to 2.3 eV, about as much as it lay above plain r²SCAN's."}, "notes": ["If this gap lies between the filled and the empty d levels of Fe, HSE06 may overstate it, since in pyrite it sets such levels over 1 eV farther apart than GW does (Zhang and Jiang, 2021, Front. Chem. 9, 747972)."], "structure": {"cell": {"a": 7.164, "c": 12.322}, "sites": [["K", "2c", "1/3", "2/3", 0.25], ["La", "2d", "2/3", "1/3", 0.25], ["Fe", "2b", 0, 0, 0], ["C", "12i", 0.0225, 0.2246, 0.5871], ["N", "12i", 0.038, 0.3666, 0.6411]], "relaxed_in": "r²SCAN", "starting_structure": "a measured one from the Crystallography Open Database"}, "values": {"band_gap_eV": 5.15, "gap_type": "indirect", "valence_top_at": "M", "conduction_bottom_at": "Γ", "least_direct_gap_eV": 5.2, "least_direct_gap_at": "M", "band_gap_with_spin_orbit_eV": 5.1}, "ground_state": {"method": "r²SCAN", "program": "dft", "energy_above_hull_meV_per_atom": 131, "band_gap_eV": 3.81, "magnetic_order": "none"}, "notes_on_the_results": {"notes": ["The gap with spin–orbit coupling is HSE06's, less the 0.05 eV that the coupling takes from the gap in r²SCAN on this structure."]}, "run_times": {"this_property": ["HSE06 single point with band energies (30 atoms, 12 k-points, bands at 2 k-points): 29 s on 16 vCPUs (AMD EPYC).", "r²SCAN+SOC single point with band energies (30 atoms, 32 k-points, with a search for the band edges over many further k-points): 35 s on 16 vCPUs (AMD EPYC).", "Together these used 17 vCPU-minutes.", "Of these, the runs added for a study of the band edges with spin–orbit coupling (methods run: r²SCAN+SOC) used 9.3 vCPU-minutes.", "A calculation may also rest on runs that weren't added for it."]}}